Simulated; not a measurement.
{"material": "amorphous Al₀.₈Sc₀.₂O₁.₅ on 4H-SiC", "family": "amorphous insulators on GaN and silicon carbide", "design": {"channel": "4H-SiC", "host": "Al", "guest": "Sc", "share": 0.2, "nitrogen": 0}, "what": "one periodic stack of amorphous Al₀.₈Sc₀.₂O₁.₅ and 4H-SiC(0001), with two interfaces", "formula": "Al35Sc9C120H24O78Si120", "method": "Quenched from the melt with the learned potential PET-MAD, and partly relaxed in r²SCAN with the channel's inner planes held. The barriers use this stack's line-up, HSE06 edges for the channel, and dielectric-dependent PBE0 edges for the vibrating glass. The channel is two mirrored halves, whose backs are capped with hydrogen and face each other across a gap.", "check_against_measurements": {"summary": "Barriers for holes were compared with 18 photoemission values from three groups, mostly of simple oxides on GaN. A change of insulator within one group's values was 0.63 eV off, against 1.03 eV for predicting no change, but among the metal oxides alone it was hardly better than predicting no change. Barriers for electrons failed the same check (1.6 eV off, no better than no change), and oxynitrides, the interface's own dipole and the other properties are unchecked.", "properties": {"barrier for holes": {"bar": "missed, with an error in a change of 0.63 eV, where 0.5 was allowed and predicting no change gives 1.03", "least_change_taken_as_resolved": "0.65 eV"}}, "failed": {"barrier for electrons": "an error in a change of 1.63 eV, against a bar of 0.50 and 1.60 for predicting no change"}}, "caveats": ["The hybrid's gaps of these glasses can miss those of real films by about 2 eV either way. Silica's is 9.9 eV against a measured 8.9 (Afanas'ev and Stesmans, 2000), and MgO's barriers on GaN are 2.3 eV for holes and 0.1 for electrons, against a measured 1.2 and 2.8 (Supardan and colleagues, 2019)."], "caution": "Some of these results are doubtful; see the notes after them.", "against_photoemission": "This very pair wasn't compared. In the check's Al₂O₃ on 4H-SiC, the insulator's conduction edge over the channel's valence edge is 0.82 eV below one group's measured value, and the barrier for holes is 0.71 eV above one group's measured value. This design may miss by another amount.", "quench_ps": 13.8, "barriers_ev": {"electrons": 1.715, "holes": 2.13}, "r2scan_gap_at_one_k_point_ev": 1.728, "largest_force_left_ev_angstrom": 0.071, "structure_from_learned_potential": {"lattice_angstrom": [[9.228, 5.328, 0.0], [-9.228, 5.328, 0.0], [0.0, 0.0, 44.862]], "sites_fractional": [["Si", 0.9961, 0.5005, 0.6092], ["Si", 0.1663, 0.8389, 0.6137], ["Si", 0.004, 0.0018, 0.6131], ["Si", 0.1697, 0.3382, 0.6101], ["Si", 0.3324, 0.6689, 0.6133], ["Si", 0.337, 0.1709, 0.6115], ["Si", 0.4947, 0.4969, 0.6109], ["Si", 0.666, 0.8354, 0.6036], ["Si", 0.5004, 0.008, 0.6117], ["Si", 0.6648, 0.336, 0.6096], ["Si", 0.8353, 0.6692, 0.611], ["Si", 0.8346, 0.1723, 0.6104], ["C", 0.1661, 0.6698, 0.5986], ["C", 0.3326, 0.0024, 0.5973], ["C", 0.1686, 0.1696, 0.5977], ["C", 0.3335, 0.5051, 0.5965], ["C", 0.4991, 0.8373, 0.5981], ["C", 0.5, 0.3348, 0.5958], ["C", 0.6654, 0.6673, 0.5978], ["C", 0.8352, 0.003, 0.5981], ["C", 0.6683, 0.1703, 0.5965], ["C", 0.8316, 0.5019, 0.5958], ["C", 0.9998, 0.8357, 0.5973], ["C", 0.0014, 0.3357, 0.5963], ["Si", 0.1665, 0.6674, 0.5556], ["Si", 0.3327, 0.0006, 0.5553], ["Si", 0.1675, 0.1669, 0.5552], ["Si", 0.3328, 0.5007, 0.5548], ["Si", 0.4988, 0.8338, 0.5545], ["Si", 0.4994, 0.3328, 0.5544], ["Si", 0.6665, 0.666, 0.5543], ["Si", 0.8345, 0.001, 0.5544], ["Si", 0.6667, 0.1676, 0.5546], ["Si", 0.8332, 0.5003, 0.5542], ["Si", 0.0008, 0.8339, 0.5554], ["Si", 0.0004, 0.3341, 0.5544], ["C", 0.1667, 0.5, 0.5408], ["C", 0.3333, 0.8333, 0.5408], ["C", 0.1667, 1.0, 0.5408], ["C", 0.3333, 0.3333, 0.5408], ["C", 0.5, 0.6667, 0.5408], ["C", 0.5, 0.1667, 0.5408], ["C", 0.6667, 0.5, 0.5408], ["C", 0.8333, 0.8333, 0.5408], ["C", 0.6667, 1.0, 0.5408], ["C", 0.8333, 0.3333, 0.5408], ["C", 0.0, 0.6667, 0.5408], ["C", 0.0, 0.1667, 0.5408], ["Si", 0.1667, 0.5, 0.4986], ["Si", 0.3333, 0.8333, 0.4986], ["Si", 0.1667, 1.0, 0.4986], ["Si", 0.3333, 0.3333, 0.4986], ["Si", 0.5, 0.6667, 0.4986], ["Si", 0.5, 0.1667, 0.4986], ["Si", 0.6667, 0.5, 0.4986], ["Si", 0.8333, 0.8333, 0.4986], ["Si", 0.6667, 1.0, 0.4986], ["Si", 0.8333, 0.3333, 0.4986], ["Si", 0.0, 0.6667, 0.4986], ["Si", 0.0, 0.1667, 0.4986], ["C", 0.1667, 0.6667, 0.4846], ["C", 0.3333, 0.0, 0.4846], ["C", 0.1667, 0.1667, 0.4846], ["C", 0.3333, 0.5, 0.4846], ["C", 0.5, 0.8333, 0.4846], ["C", 0.5, 0.3333, 0.4846], ["C", 0.6667, 0.6667, 0.4846], ["C", 0.8333, 0.0, 0.4846], ["C", 0.6667, 0.1667, 0.4846], ["C", 0.8333, 0.5, 0.4846], ["C", 0.0, 0.8333, 0.4846], ["C", 0.0, 0.3333, 0.4846], ["Si", 0.1667, 0.6667, 0.4425], ["Si", 0.3333, 0.0, 0.4425], ["Si", 0.1667, 0.1667, 0.4425], ["Si", 0.3333, 0.5, 0.4425], ["Si", 0.5, 0.8333, 0.4425], ["Si", 0.5, 0.3333, 0.4425], ["Si", 0.6667, 0.6667, 0.4425], ["Si", 0.8333, 0.0, 0.4425], ["Si", 0.6667, 0.1667, 0.4425], ["Si", 0.8333, 0.5, 0.4425], ["Si", 0.0, 0.8333, 0.4425], ["Si", 0.0, 0.3333, 0.4425], ["C", 1.0, 0.5, 0.4286], ["C", 0.1667, 0.8333, 0.4286], ["C", 0.0, 0.0, 0.4286], ["C", 0.1667, 0.3333, 0.4286], ["C", 0.3333, 0.6667, 0.4286], ["C", 0.3333, 0.1667, 0.4286], ["C", 0.5, 0.5, 0.4286], ["C", 0.6667, 0.8333, 0.4286], ["C", 0.5, 1.0, 0.4286], ["C", 0.6667, 0.3333, 0.4286], ["C", 0.8333, 0.6667, 0.4286], ["C", 0.8333, 0.1667, 0.4286], ["Si", 1.0, 0.5, 0.3864], ["Si", 0.1667, 0.8333, 0.3864], ["Si", 0.0, 0.0, 0.3864], ["Si", 0.1667, 0.3333, 0.3864], ["Si", 0.3333, 0.6667, 0.3864], ["Si", 0.3333, 0.1667, 0.3864], ["Si", 0.5, 0.5, 0.3864], ["Si", 0.6667, 0.8333, 0.3864], ["Si", 0.5, 1.0, 0.3864], ["Si", 0.6667, 0.3333, 0.3864], ["Si", 0.8333, 0.6667, 0.3864], ["Si", 0.8333, 0.1667, 0.3864], ["C", 0.1667, 0.6667, 0.3723], ["C", 0.3333, 0.0, 0.3723], ["C", 0.1667, 0.1667, 0.3723], ["C", 0.3333, 0.5, 0.3723], ["C", 0.5, 0.8333, 0.3723], ["C", 0.5, 0.3333, 0.3723], ["C", 0.6667, 0.6667, 0.3723], ["C", 0.8333, 0.0, 0.3723], ["C", 0.6667, 0.1667, 0.3723], ["C", 0.8333, 0.5, 0.3723], ["C", 0.0, 0.8333, 0.3723], ["C", 0.0, 0.3333, 0.3723], ["H", 0.1667, 0.6667, 0.3485], ["H", 0.3333, 0.0, 0.3485], ["H", 0.1667, 0.1667, 0.3485], ["H", 0.3333, 0.5, 0.3485], ["H", 0.5, 0.8333, 0.3485], ["H", 0.5, 0.3333, 0.3485], ["H", 0.6667, 0.6667, 0.3485], ["H", 0.8333, 0.0, 0.3485], ["H", 0.6667, 0.1667, 0.3485], ["H", 0.8333, 0.5, 0.3485], ["H", 0.0, 0.8333, 0.3485], ["H", 0.0, 0.3333, 0.3485], ["Si", 0.001, 0.5037, 0.9981], ["Si", 0.1685, 0.8354, 0.9989], ["Si", 0.0028, 0.0065, 0.9988], ["Si", 0.171, 0.3398, 0.9998], ["Si", 0.3334, 0.6672, 0.9991], ["Si", 0.3324, 0.1689, 0.0012], ["Si", 0.5042, 0.5018, 0.9983], ["Si", 0.6644, 0.8353, 0.003], ["Si", 0.5018, 0.0023, 0.002], ["Si", 0.6676, 0.339, 0.9989], ["Si", 0.8324, 0.678, 0.9976], ["Si", 0.8328, 0.1677, 0.0006], ["C", 0.1665, 0.6682, 0.0132], ["C", 0.3345, 0.0028, 0.0141], ["C", 0.1679, 0.1713, 0.0142], ["C", 0.3376, 0.5033, 0.0135], ["C", 0.4976, 0.8348, 0.0149], ["C", 0.5004, 0.3346, 0.0135], ["C", 0.6661, 0.6688, 0.0143], ["C", 0.8351, 0.0027, 0.0143], ["C", 0.668, 0.1717, 0.0141], ["C", 0.8347, 0.5074, 0.0118], ["C", 0.0023, 0.8384, 0.0125], ["C", 0.0007, 0.3363, 0.013], ["Si", 0.1662, 0.6666, 0.0556], ["Si", 0.3333, 0.0003, 0.0563], ["Si", 0.1668, 0.1675, 0.0562], ["Si", 0.3344, 0.5006, 0.0557], ["Si", 0.4989, 0.833, 0.0567], ["Si", 0.5001, 0.3337, 0.0559], ["Si", 0.6665, 0.6664, 0.0561], ["Si", 0.8343, 0.0007, 0.0563], ["Si", 0.667, 0.168, 0.0563], ["Si", 0.8339, 0.5019, 0.0551], ["Si", 0.0001, 0.8339, 0.0553], ["Si", 0.0003, 0.3341, 0.0557], ["C", 0.1667, 0.5, 0.07], ["C", 0.3333, 0.8333, 0.07], ["C", 0.1667, 1.0, 0.07], ["C", 0.3333, 0.3333, 0.07], ["C", 0.5, 0.6667, 0.07], ["C", 0.5, 0.1667, 0.07], ["C", 0.6667, 0.5, 0.07], ["C", 0.8333, 0.8333, 0.07], ["C", 0.6667, 1.0, 0.07], ["C", 0.8333, 0.3333, 0.07], ["C", 0.0, 0.6667, 0.07], ["C", 0.0, 0.1667, 0.07], ["Si", 0.1667, 0.5, 0.1122], ["Si", 0.3333, 0.8333, 0.1122], ["Si", 0.1667, 1.0, 0.1122], ["Si", 0.3333, 0.3333, 0.1122], ["Si", 0.5, 0.6667, 0.1122], ["Si", 0.5, 0.1667, 0.1122], ["Si", 0.6667, 0.5, 0.1122], ["Si", 0.8333, 0.8333, 0.1122], ["Si", 0.6667, 1.0, 0.1122], ["Si", 0.8333, 0.3333, 0.1122], ["Si", 0.0, 0.6667, 0.1122], ["Si", 0.0, 0.1667, 0.1122], ["C", 0.1667, 0.6667, 0.1263], ["C", 0.3333, 0.0, 0.1263], ["C", 0.1667, 0.1667, 0.1263], ["C", 0.3333, 0.5, 0.1263], ["C", 0.5, 0.8333, 0.1263], ["C", 0.5, 0.3333, 0.1263], ["C", 0.6667, 0.6667, 0.1263], ["C", 0.8333, 0.0, 0.1263], ["C", 0.6667, 0.1667, 0.1263], ["C", 0.8333, 0.5, 0.1263], ["C", 0.0, 0.8333, 0.1263], ["C", 0.0, 0.3333, 0.1263], ["Si", 0.1667, 0.6667, 0.1684], ["Si", 0.3333, 0.0, 0.1684], ["Si", 0.1667, 0.1667, 0.1684], ["Si", 0.3333, 0.5, 0.1684], ["Si", 0.5, 0.8333, 0.1684], ["Si", 0.5, 0.3333, 0.1684], ["Si", 0.6667, 0.6667, 0.1684], ["Si", 0.8333, 0.0, 0.1684], ["Si", 0.6667, 0.1667, 0.1684], ["Si", 0.8333, 0.5, 0.1684], ["Si", 0.0, 0.8333, 0.1684], ["Si", 0.0, 0.3333, 0.1684], ["C", 1.0, 0.5, 0.1823], ["C", 0.1667, 0.8333, 0.1823], ["C", 0.0, 0.0, 0.1823], ["C", 0.1667, 0.3333, 0.1823], ["C", 0.3333, 0.6667, 0.1823], ["C", 0.3333, 0.1667, 0.1823], ["C", 0.5, 0.5, 0.1823], ["C", 0.6667, 0.8333, 0.1823], ["C", 0.5, 1.0, 0.1823], ["C", 0.6667, 0.3333, 0.1823], ["C", 0.8333, 0.6667, 0.1823], ["C", 0.8333, 0.1667, 0.1823], ["Si", 1.0, 0.5, 0.2245], ["Si", 0.1667, 0.8333, 0.2245], ["Si", 0.0, 0.0, 0.2245], ["Si", 0.1667, 0.3333, 0.2245], ["Si", 0.3333, 0.6667, 0.2245], ["Si", 0.3333, 0.1667, 0.2245], ["Si", 0.5, 0.5, 0.2245], ["Si", 0.6667, 0.8333, 0.2245], ["Si", 0.5, 1.0, 0.2245], ["Si", 0.6667, 0.3333, 0.2245], ["Si", 0.8333, 0.6667, 0.2245], ["Si", 0.8333, 0.1667, 0.2245], ["C", 0.1667, 0.6667, 0.2386], ["C", 0.3333, 0.0, 0.2386], ["C", 0.1667, 0.1667, 0.2386], ["C", 0.3333, 0.5, 0.2386], ["C", 0.5, 0.8333, 0.2386], ["C", 0.5, 0.3333, 0.2386], ["C", 0.6667, 0.6667, 0.2386], ["C", 0.8333, 0.0, 0.2386], ["C", 0.6667, 0.1667, 0.2386], ["C", 0.8333, 0.5, 0.2386], ["C", 0.0, 0.8333, 0.2386], ["C", 0.0, 0.3333, 0.2386], ["H", 0.1667, 0.6667, 0.2624], ["H", 0.3333, 0.0, 0.2624], ["H", 0.1667, 0.1667, 0.2624], ["H", 0.3333, 0.5, 0.2624], ["H", 0.5, 0.8333, 0.2624], ["H", 0.5, 0.3333, 0.2624], ["H", 0.6667, 0.6667, 0.2624], ["H", 0.8333, 0.0, 0.2624], ["H", 0.6667, 0.1667, 0.2624], ["H", 0.8333, 0.5, 0.2624], ["H", 0.0, 0.8333, 0.2624], ["H", 0.0, 0.3333, 0.2624], ["O", 0.3624, 0.9515, 0.7563], ["Sc", 0.7855, 0.44, 0.8554], ["Al", 0.1002, 0.306, 0.8879], ["Al", 0.9023, 0.0792, 0.8378], ["O", 0.3738, 0.0299, 0.9112], ["O", 0.4911, 0.3583, 0.6985], ["O", 0.2778, 0.7173, 0.9014], ["O", 0.7106, 0.9018, 0.9165], ["Sc", 0.9114, 0.215, 0.7631], ["Al", 0.4473, 0.4434, 0.8234], ["O", 0.9683, 0.8544, 0.709], ["O", 0.5774, 0.2534, 0.7517], ["O", 0.693, 0.0696, 0.7551], ["O", 0.9567, 0.252, 0.6969], ["O", 0.7544, 0.6076, 0.8542], ["Al", 0.6313, 0.9278, 0.8836], ["O", 0.0031, 0.4937, 0.9613], ["O", 0.4906, 0.6147, 0.8088], ["Sc", 0.9552, 0.5611, 0.7814], ["O", 0.2743, 0.3175, 0.807], ["Al", 0.1674, 0.1806, 0.9467], ["O", 0.7336, 0.3938, 0.9069], ["Al", 0.6232, 0.6145, 0.8751], ["O", 0.0028, 0.3453, 0.9129], ["O", 0.6554, 0.6123, 0.9137], ["O", 0.8547, 0.1889, 0.6466], ["Sc", 0.1335, 0.9785, 0.6794], ["O", 0.9468, 0.0741, 0.7384], ["O", 0.3885, 0.0784, 0.701], ["O", 0.1656, 0.8554, 0.6494], ["O", 0.988, 0.5041, 0.861], ["O", 0.455, 0.482, 0.7516], ["O", 0.5407, 0.9027, 0.8108], ["Al", 0.0824, 0.2147, 0.7178], ["O", 0.3744, 0.7804, 0.7152], ["Sc", 0.7888, 0.8864, 0.7245], ["O", 0.1731, 0.3505, 0.6471], ["Al", 0.1181, 0.6598, 0.8457], ["Al", 0.5173, 0.5231, 0.7145], ["O", 0.6597, 0.1112, 0.9144], ["Al", 0.618, 0.4454, 0.9342], ["O", 0.1792, 0.2126, 0.9082], ["Al", 0.321, 0.6461, 0.6872], ["O", 0.3402, 0.6817, 0.6488], ["O", 0.1306, 0.5218, 0.6922], ["O", 0.8045, 0.3937, 0.8059], ["Al", 0.8783, 0.6768, 0.7238], ["O", 0.1447, 0.3271, 0.7496], ["Al", 0.3108, 0.8856, 0.8864], ["O", 0.6882, 0.9554, 0.698], ["O", 0.8103, 0.1539, 0.964], ["O", 0.3263, 0.6555, 0.9632], ["Al", 0.7764, 0.1272, 0.6826], ["O", 0.9362, 0.4055, 0.7511], ["O", 0.6561, 0.8444, 0.9664], ["Al", 0.6316, 0.3058, 0.789], ["Al", 0.3987, 0.7143, 0.8081], ["Al", 0.6667, 0.0021, 0.9445], ["O", 0.8703, 0.5319, 0.7006], ["Al", 0.0384, 0.3721, 0.6661], ["O", 0.9985, 0.9811, 0.8356], ["Al", 0.7135, 0.7563, 0.9395], ["O", 0.3555, 0.187, 0.6485], ["O", 0.3154, 0.1516, 0.9632], ["O", 0.0624, 0.2309, 0.8517], ["O", 0.0103, 0.0041, 0.6487], ["O", 0.5086, 0.031, 0.647], ["Al", 0.3546, 0.6431, 0.8761], ["Al", 0.5695, 0.2037, 0.8985], ["Al", 0.3455, 0.3501, 0.6715], ["O", 0.6648, 0.3402, 0.647], ["O", 0.6583, 0.1866, 0.6933], ["Al", 0.3504, 0.2975, 0.8867], ["O", 0.8535, 0.0945, 0.8011], ["Sc", 0.6369, 0.614, 0.7752], ["O", 0.4771, 0.3035, 0.9119], ["O", 0.5132, 0.1337, 0.8059], ["O", 0.8281, 0.6476, 0.6467], ["Al", 0.0094, 0.5127, 0.7197], ["O", 0.5254, 0.4989, 0.9625], ["O", 0.6956, 0.6592, 0.7189], ["O", 0.3782, 0.5193, 0.6936], ["O", 0.2666, 0.4727, 0.8933], ["O", 0.1683, 0.838, 0.861], ["O", 0.301, 0.176, 0.858], ["Sc", 0.5349, 0.0126, 0.7232], ["O", 0.2011, 0.2014, 0.6938], ["Al", 0.82, 0.4974, 0.6633], ["O", 0.6708, 0.3462, 0.9621], ["Al", 0.3444, 0.0051, 0.9491], ["O", 0.2789, 0.6738, 0.7788], ["Al", 0.5121, 0.1716, 0.6696], ["O", 0.4604, 0.4559, 0.8625], ["O", 0.1924, 0.8522, 0.9628], ["Al", 0.5705, 0.0608, 0.8374], ["Sc", 0.1836, 0.5367, 0.933], ["O", 0.5473, 0.7337, 0.8738], ["O", 0.6181, 0.2206, 0.8601], ["O", 0.6957, 0.8211, 0.767], ["O", 0.2127, 0.025, 0.8069], ["Al", 0.0894, 0.881, 0.8295], ["Al", 0.2698, 0.7668, 0.748], ["O", 0.8183, 0.7019, 0.9618], ["Al", 0.356, 0.0724, 0.7816], ["O", 0.4751, 0.9364, 0.8678], ["Al", 0.1815, 0.1569, 0.8308], ["O", 0.5018, 0.0001, 0.9643], ["O", 0.4786, 0.4774, 0.6459], ["O", 0.3108, 0.1842, 0.7567], ["O", 0.1797, 0.3383, 0.963], ["O", 0.9672, 0.475, 0.6462], ["O", 0.5704, 0.4243, 0.801], ["O", 0.7412, 0.04, 0.855], ["O", 0.8299, 0.625, 0.7625], ["O", 0.0161, 0.0305, 0.9626], ["Al", 0.4377, 0.2235, 0.7271], ["O", 0.0505, 0.7123, 0.814], ["Al", 0.2937, 0.3362, 0.7673], ["Al", 0.6837, 0.9594, 0.7851], ["Sc", 0.8356, 0.3261, 0.9343], ["O", 0.2847, 0.6581, 0.8408], ["O", 0.0816, 0.6815, 0.7386]]}, "structure_after_r2scan": {"lattice_angstrom": [[9.228, 5.328, 0.0], [-9.228, 5.328, 0.0], [0.0, 0.0, 44.862]], "sites_fractional": [["Si", 0.9961, 0.4966, 0.6095], ["Si", 0.1655, 0.8342, 0.6135], ["Si", 0.0024, 0.9971, 0.6132], ["Si", 0.1691, 0.3333, 0.6101], ["Si", 0.332, 0.6641, 0.6135], ["Si", 0.3357, 0.1661, 0.6114], ["Si", 0.4934, 0.492, 0.6114], ["Si", 0.6651, 0.8319, 0.6044], ["Si", 0.4993, 0.0042, 0.6117], ["Si", 0.6638, 0.3314, 0.6099], ["Si", 0.8347, 0.6651, 0.6115], ["Si", 0.8332, 0.168, 0.6104], ["C", 0.1658, 0.6658, 0.5987], ["C", 0.3317, 0.9985, 0.5972], ["C", 0.1673, 0.1654, 0.5977], ["C", 0.3329, 0.5009, 0.5967], ["C", 0.498, 0.8336, 0.5983], ["C", 0.4995, 0.331, 0.5959], ["C", 0.6645, 0.6635, 0.5982], ["C", 0.8343, 0.9997, 0.5981], ["C", 0.6676, 0.1667, 0.5965], ["C", 0.8312, 0.4982, 0.5961], ["C", 0.9988, 0.8317, 0.5974], ["C", 0.001, 0.332, 0.5964], ["Si", 0.1664, 0.6665, 0.5558], ["Si", 0.3327, 0.0, 0.5553], ["Si", 0.1673, 0.166, 0.5553], ["Si", 0.3327, 0.5, 0.555], ["Si", 0.4988, 0.8332, 0.5547], ["Si", 0.4993, 0.3322, 0.5546], ["Si", 0.6662, 0.6656, 0.5546], ["Si", 0.8341, 0.0002, 0.5545], ["Si", 0.6666, 0.1671, 0.5547], ["Si", 0.8332, 0.4998, 0.5545], ["Si", 0.0005, 0.8332, 0.5555], ["Si", 0.0004, 0.3335, 0.5545], ["C", 0.1667, 0.5, 0.5408], ["C", 0.3333, 0.8333, 0.5408], ["C", 0.1667, 1.0, 0.5408], ["C", 0.3333, 0.3333, 0.5408], ["C", 0.5, 0.6667, 0.5408], ["C", 0.5, 0.1667, 0.5408], ["C", 0.6667, 0.5, 0.5408], ["C", 0.8333, 0.8333, 0.5408], ["C", 0.6667, 1.0, 0.5408], ["C", 0.8333, 0.3333, 0.5408], ["C", 0.0, 0.6667, 0.5408], ["C", 0.0, 0.1667, 0.5408], ["Si", 0.1667, 0.5, 0.4986], ["Si", 0.3333, 0.8333, 0.4986], ["Si", 0.1667, 1.0, 0.4986], ["Si", 0.3333, 0.3333, 0.4986], ["Si", 0.5, 0.6667, 0.4986], ["Si", 0.5, 0.1667, 0.4986], ["Si", 0.6667, 0.5, 0.4986], ["Si", 0.8333, 0.8333, 0.4986], ["Si", 0.6667, 1.0, 0.4986], ["Si", 0.8333, 0.3333, 0.4986], ["Si", 0.0, 0.6667, 0.4986], ["Si", 0.0, 0.1667, 0.4986], ["C", 0.1667, 0.6667, 0.4846], ["C", 0.3333, 0.0, 0.4846], ["C", 0.1667, 0.1667, 0.4846], ["C", 0.3333, 0.5, 0.4846], ["C", 0.5, 0.8333, 0.4846], ["C", 0.5, 0.3333, 0.4846], ["C", 0.6667, 0.6667, 0.4846], ["C", 0.8333, 0.0, 0.4846], ["C", 0.6667, 0.1667, 0.4846], ["C", 0.8333, 0.5, 0.4846], ["C", 0.0, 0.8333, 0.4846], ["C", 0.0, 0.3333, 0.4846], ["Si", 0.1667, 0.6667, 0.4425], ["Si", 0.3333, 0.0, 0.4425], ["Si", 0.1667, 0.1667, 0.4425], ["Si", 0.3333, 0.5, 0.4425], ["Si", 0.5, 0.8333, 0.4425], ["Si", 0.5, 0.3333, 0.4425], ["Si", 0.6667, 0.6667, 0.4425], ["Si", 0.8333, 0.0, 0.4425], ["Si", 0.6667, 0.1667, 0.4425], ["Si", 0.8333, 0.5, 0.4425], ["Si", 0.0, 0.8333, 0.4425], ["Si", 0.0, 0.3333, 0.4425], ["C", 1.0, 0.5, 0.4286], ["C", 0.1667, 0.8333, 0.4286], ["C", 0.0, 0.0, 0.4286], ["C", 0.1667, 0.3333, 0.4286], ["C", 0.3333, 0.6667, 0.4286], ["C", 0.3333, 0.1667, 0.4286], ["C", 0.5, 0.5, 0.4286], ["C", 0.6667, 0.8333, 0.4286], ["C", 0.5, 1.0, 0.4286], ["C", 0.6667, 0.3333, 0.4286], ["C", 0.8333, 0.6667, 0.4286], ["C", 0.8333, 0.1667, 0.4286], ["Si", 1.0, 0.5, 0.3864], ["Si", 0.1667, 0.8333, 0.3864], ["Si", 0.0, 0.0, 0.3864], ["Si", 0.1667, 0.3333, 0.3864], ["Si", 0.3333, 0.6667, 0.3864], ["Si", 0.3333, 0.1667, 0.3864], ["Si", 0.5, 0.5, 0.3864], ["Si", 0.6667, 0.8333, 0.3864], ["Si", 0.5, 1.0, 0.3864], ["Si", 0.6667, 0.3333, 0.3864], ["Si", 0.8333, 0.6667, 0.3864], ["Si", 0.8333, 0.1667, 0.3864], ["C", 0.1667, 0.6667, 0.3723], ["C", 0.3333, 0.0, 0.3723], ["C", 0.1667, 0.1667, 0.3723], ["C", 0.3333, 0.5, 0.3723], ["C", 0.5, 0.8333, 0.3723], ["C", 0.5, 0.3333, 0.3723], ["C", 0.6667, 0.6667, 0.3723], ["C", 0.8333, 0.0, 0.3723], ["C", 0.6667, 0.1667, 0.3723], ["C", 0.8333, 0.5, 0.3723], ["C", 0.0, 0.8333, 0.3723], ["C", 0.0, 0.3333, 0.3723], ["H", 0.1667, 0.6667, 0.3485], ["H", 0.3333, 0.0, 0.3485], ["H", 0.1667, 0.1667, 0.3485], ["H", 0.3333, 0.5, 0.3485], ["H", 0.5, 0.8333, 0.3485], ["H", 0.5, 0.3333, 0.3485], ["H", 0.6667, 0.6667, 0.3485], ["H", 0.8333, 0.0, 0.3485], ["H", 0.6667, 0.1667, 0.3485], ["H", 0.8333, 0.5, 0.3485], ["H", 0.0, 0.8333, 0.3485], ["H", 0.0, 0.3333, 0.3485], ["Si", 0.0001, 0.4991, 0.9982], ["Si", 0.1664, 0.8318, 0.9992], ["Si", 0.9999, 0.0016, 0.9996], ["Si", 0.1705, 0.3354, 0.0001], ["Si", 0.3322, 0.6648, 0.9996], ["Si", 0.331, 0.1644, 0.0011], ["Si", 0.5048, 0.5034, 0.9982], ["Si", 0.6643, 0.8331, 0.0036], ["Si", 0.5003, 0.999, 0.002], ["Si", 0.6679, 0.3368, 0.9986], ["Si", 0.832, 0.6745, 0.9978], ["Si", 0.8308, 0.1625, 0.0003], ["C", 0.165, 0.665, 0.0133], ["C", 0.3335, 0.9998, 0.0143], ["C", 0.1673, 0.168, 0.0144], ["C", 0.3367, 0.5007, 0.0135], ["C", 0.4968, 0.8324, 0.0152], ["C", 0.4997, 0.3334, 0.0124], ["C", 0.6659, 0.6667, 0.0148], ["C", 0.8337, 0.9998, 0.0149], ["C", 0.667, 0.1693, 0.0138], ["C", 0.8345, 0.5042, 0.0118], ["C", 0.0011, 0.8349, 0.0129], ["C", 0.9998, 0.332, 0.0128], ["Si", 0.1658, 0.666, 0.0556], ["Si", 0.3332, 0.9998, 0.0563], ["Si", 0.1668, 0.1669, 0.0562], ["Si", 0.3344, 0.5001, 0.0557], ["Si", 0.4986, 0.8326, 0.0567], ["Si", 0.4999, 0.3336, 0.0555], ["Si", 0.6664, 0.666, 0.0563], ["Si", 0.834, 0.0002, 0.0565], ["Si", 0.6668, 0.1676, 0.056], ["Si", 0.834, 0.5013, 0.055], ["Si", 0.9999, 0.8331, 0.0554], ["Si", 0.9999, 0.3331, 0.0556], ["C", 0.1667, 0.5, 0.07], ["C", 0.3333, 0.8333, 0.07], ["C", 0.1667, 1.0, 0.07], ["C", 0.3333, 0.3333, 0.07], ["C", 0.5, 0.6667, 0.07], ["C", 0.5, 0.1667, 0.07], ["C", 0.6667, 0.5, 0.07], ["C", 0.8333, 0.8333, 0.07], ["C", 0.6667, 1.0, 0.07], ["C", 0.8333, 0.3333, 0.07], ["C", 0.0, 0.6667, 0.07], ["C", 0.0, 0.1667, 0.07], ["Si", 0.1667, 0.5, 0.1122], ["Si", 0.3333, 0.8333, 0.1122], ["Si", 0.1667, 1.0, 0.1122], ["Si", 0.3333, 0.3333, 0.1122], ["Si", 0.5, 0.6667, 0.1122], ["Si", 0.5, 0.1667, 0.1122], ["Si", 0.6667, 0.5, 0.1122], ["Si", 0.8333, 0.8333, 0.1122], ["Si", 0.6667, 1.0, 0.1122], ["Si", 0.8333, 0.3333, 0.1122], ["Si", 0.0, 0.6667, 0.1122], ["Si", 0.0, 0.1667, 0.1122], ["C", 0.1667, 0.6667, 0.1263], ["C", 0.3333, 0.0, 0.1263], ["C", 0.1667, 0.1667, 0.1263], ["C", 0.3333, 0.5, 0.1263], ["C", 0.5, 0.8333, 0.1263], ["C", 0.5, 0.3333, 0.1263], ["C", 0.6667, 0.6667, 0.1263], ["C", 0.8333, 0.0, 0.1263], ["C", 0.6667, 0.1667, 0.1263], ["C", 0.8333, 0.5, 0.1263], ["C", 0.0, 0.8333, 0.1263], ["C", 0.0, 0.3333, 0.1263], ["Si", 0.1667, 0.6667, 0.1684], ["Si", 0.3333, 0.0, 0.1684], ["Si", 0.1667, 0.1667, 0.1684], ["Si", 0.3333, 0.5, 0.1684], ["Si", 0.5, 0.8333, 0.1684], ["Si", 0.5, 0.3333, 0.1684], ["Si", 0.6667, 0.6667, 0.1684], ["Si", 0.8333, 0.0, 0.1684], ["Si", 0.6667, 0.1667, 0.1684], ["Si", 0.8333, 0.5, 0.1684], ["Si", 0.0, 0.8333, 0.1684], ["Si", 0.0, 0.3333, 0.1684], ["C", 1.0, 0.5, 0.1823], ["C", 0.1667, 0.8333, 0.1823], ["C", 0.0, 0.0, 0.1823], ["C", 0.1667, 0.3333, 0.1823], ["C", 0.3333, 0.6667, 0.1823], ["C", 0.3333, 0.1667, 0.1823], ["C", 0.5, 0.5, 0.1823], ["C", 0.6667, 0.8333, 0.1823], ["C", 0.5, 1.0, 0.1823], ["C", 0.6667, 0.3333, 0.1823], ["C", 0.8333, 0.6667, 0.1823], ["C", 0.8333, 0.1667, 0.1823], ["Si", 1.0, 0.5, 0.2245], ["Si", 0.1667, 0.8333, 0.2245], ["Si", 0.0, 0.0, 0.2245], ["Si", 0.1667, 0.3333, 0.2245], ["Si", 0.3333, 0.6667, 0.2245], ["Si", 0.3333, 0.1667, 0.2245], ["Si", 0.5, 0.5, 0.2245], ["Si", 0.6667, 0.8333, 0.2245], ["Si", 0.5, 1.0, 0.2245], ["Si", 0.6667, 0.3333, 0.2245], ["Si", 0.8333, 0.6667, 0.2245], ["Si", 0.8333, 0.1667, 0.2245], ["C", 0.1667, 0.6667, 0.2386], ["C", 0.3333, 0.0, 0.2386], ["C", 0.1667, 0.1667, 0.2386], ["C", 0.3333, 0.5, 0.2386], ["C", 0.5, 0.8333, 0.2386], ["C", 0.5, 0.3333, 0.2386], ["C", 0.6667, 0.6667, 0.2386], ["C", 0.8333, 0.0, 0.2386], ["C", 0.6667, 0.1667, 0.2386], ["C", 0.8333, 0.5, 0.2386], ["C", 0.0, 0.8333, 0.2386], ["C", 0.0, 0.3333, 0.2386], ["H", 0.1667, 0.6667, 0.2624], ["H", 0.3333, 0.0, 0.2624], ["H", 0.1667, 0.1667, 0.2624], ["H", 0.3333, 0.5, 0.2624], ["H", 0.5, 0.8333, 0.2624], ["H", 0.5, 0.3333, 0.2624], ["H", 0.6667, 0.6667, 0.2624], ["H", 0.8333, 0.0, 0.2624], ["H", 0.6667, 0.1667, 0.2624], ["H", 0.8333, 0.5, 0.2624], ["H", 0.0, 0.8333, 0.2624], ["H", 0.0, 0.3333, 0.2624], ["O", 0.3517, 0.9205, 0.7568], ["Sc", 0.7805, 0.4107, 0.8538], ["Al", 0.0913, 0.2766, 0.8875], ["Al", 0.8927, 0.0455, 0.8376], ["O", 0.3673, 0.9998, 0.9105], ["O", 0.4836, 0.3303, 0.6977], ["O", 0.2755, 0.6765, 0.9005], ["O", 0.6699, 0.8658, 0.9168], ["Sc", 0.8997, 0.1876, 0.7635], ["Al", 0.4461, 0.4072, 0.8233], ["O", 0.9614, 0.8322, 0.709], ["O", 0.5619, 0.215, 0.7507], ["O", 0.6822, 0.0407, 0.7555], ["O", 0.9502, 0.2348, 0.6969], ["O", 0.7768, 0.5961, 0.8534], ["Al", 0.616, 0.8801, 0.8808], ["O", 0.0029, 0.4835, 0.9613], ["O", 0.4829, 0.5775, 0.8083], ["Sc", 0.9468, 0.531, 0.7809], ["O", 0.27, 0.2842, 0.8078], ["Al", 0.1612, 0.1672, 0.9473], ["O", 0.7288, 0.379, 0.9049], ["Al", 0.6366, 0.5914, 0.8733], ["O", 0.0084, 0.3347, 0.9129], ["O", 0.6563, 0.5936, 0.9125], ["O", 0.852, 0.1823, 0.6468], ["Sc", 0.1271, 0.9619, 0.6793], ["O", 0.9334, 0.0497, 0.7372], ["O", 0.3761, 0.0545, 0.7007], ["O", 0.1633, 0.8453, 0.6492], ["O", 0.9799, 0.4632, 0.8588], ["O", 0.4462, 0.4424, 0.7509], ["O", 0.5329, 0.8687, 0.8109], ["Al", 0.0723, 0.1936, 0.7179], ["O", 0.3712, 0.7573, 0.7155], ["Sc", 0.7783, 0.861, 0.7232], ["O", 0.1695, 0.338, 0.6472], ["Al", 0.111, 0.6237, 0.8451], ["Al", 0.5106, 0.4948, 0.7141], ["O", 0.6603, 0.1124, 0.9169], ["Al", 0.6192, 0.4291, 0.932], ["O", 0.1673, 0.1856, 0.9092], ["Al", 0.3168, 0.6252, 0.6871], ["O", 0.3398, 0.6693, 0.6492], ["O", 0.1264, 0.5016, 0.6921], ["O", 0.7977, 0.3545, 0.8038], ["Al", 0.8739, 0.6554, 0.7242], ["O", 0.1342, 0.297, 0.7509], ["Al", 0.3039, 0.849, 0.887], ["O", 0.6842, 0.9366, 0.6964], ["O", 0.8062, 0.1426, 0.9639], ["O", 0.3243, 0.6504, 0.9636], ["Al", 0.7692, 0.1112, 0.6825], ["O", 0.9277, 0.3776, 0.7501], ["O", 0.654, 0.837, 0.9673], ["Al", 0.623, 0.2689, 0.7878], ["Al", 0.3931, 0.6796, 0.8074], ["Al", 0.6579, 0.9879, 0.9441], ["O", 0.8662, 0.5127, 0.7006], ["Al", 0.0295, 0.3535, 0.6656], ["O", 0.9887, 0.9471, 0.8367], ["Al", 0.6763, 0.7124, 0.9427], ["O", 0.3499, 0.1773, 0.6485], ["O", 0.3112, 0.1417, 0.9632], ["O", 0.0495, 0.1969, 0.8518], ["O", 0.0057, 0.9953, 0.6489], ["O", 0.5069, 0.0265, 0.6469], ["Al", 0.3503, 0.6044, 0.8742], ["Al", 0.5612, 0.183, 0.8978], ["Al", 0.337, 0.3317, 0.6707], ["O", 0.6638, 0.3335, 0.6474], ["O", 0.6505, 0.1681, 0.6941], ["Al", 0.346, 0.2876, 0.8872], ["O", 0.8444, 0.0591, 0.8008], ["Sc", 0.6287, 0.5828, 0.7745], ["O", 0.4688, 0.281, 0.913], ["O", 0.5035, 0.1003, 0.8059], ["O", 0.8283, 0.6418, 0.6471], ["Al", 0.0026, 0.4882, 0.7193], ["O", 0.5339, 0.5174, 0.9614], ["O", 0.6881, 0.6315, 0.7188], ["O", 0.3725, 0.4971, 0.6942], ["O", 0.2753, 0.4276, 0.888], ["O", 0.1582, 0.7982, 0.8621], ["O", 0.2939, 0.1577, 0.8599], ["Sc", 0.5255, 0.9936, 0.7238], ["O", 0.1954, 0.1842, 0.6945], ["Al", 0.8201, 0.4902, 0.663], ["O", 0.673, 0.3453, 0.9616], ["Al", 0.3388, 0.9939, 0.9486], ["O", 0.2749, 0.6411, 0.7781], ["Al", 0.5072, 0.1625, 0.6707], ["O", 0.4861, 0.4256, 0.8614], ["O", 0.1873, 0.8448, 0.9632], ["Al", 0.562, 0.029, 0.8373], ["Sc", 0.1799, 0.5143, 0.9358], ["O", 0.5428, 0.6947, 0.8705], ["O", 0.6107, 0.1898, 0.8597], ["O", 0.6838, 0.7894, 0.7659], ["O", 0.2057, 0.9904, 0.8095], ["Al", 0.0756, 0.8431, 0.831], ["Al", 0.2644, 0.737, 0.7481], ["O", 0.8157, 0.6949, 0.9623], ["Al", 0.3423, 0.0378, 0.7825], ["O", 0.4671, 0.9021, 0.8677], ["Al", 0.1735, 0.124, 0.8322], ["O", 0.4963, 0.9922, 0.9645], ["O", 0.4741, 0.4659, 0.6463], ["O", 0.2968, 0.1494, 0.7577], ["O", 0.1825, 0.3324, 0.963], ["O", 0.9663, 0.4669, 0.6464], ["O", 0.5705, 0.3937, 0.8002], ["O", 0.7321, 0.0059, 0.8551], ["O", 0.8242, 0.5999, 0.7624], ["O", 0.0107, 0.0238, 0.9637], ["Al", 0.4213, 0.1957, 0.7273], ["O", 0.0442, 0.679, 0.8141], ["Al", 0.2828, 0.3036, 0.768], ["Al", 0.6741, 0.9271, 0.7847], ["Sc", 0.8313, 0.3113, 0.9331], ["O", 0.2781, 0.6239, 0.84], ["O", 0.0755, 0.6545, 0.7392]]}, "definitions": "The barrier for holes is the channel's valence edge less the insulator's, and that for electrons is the insulator's conduction edge less the channel's. By our own rule, the glass's valence edge passes over one filled level for every 20 anions, which in oxides usually puts it 0.2 to 0.7 eV under the highest, and with nitrogen can put it further. Its conduction edge passes over up to as many empty levels that are spread over fewer than ten atoms.", "notes_on_the_results": {"known_limit": "Against 12 measured cases on GaN and SiC, ten of this method's conduction edges were within about 0.8 eV, as often high as low. MgO's was about 3 eV too low, and that of an oxide of Al and Ti 1.5 eV too high. So a change in the barrier for electrons between insulators was no better than predicting none. "}, "run_times": ["r²SCAN and HSE06 on the channel's crystal (8 atoms): 8 s on 16 vCPUs (Intel Xeon).", "melt, quench and vibrations of the glass with PET-MAD, 6 runs (125 atoms): 2,991 to 3,122 s each on 4 vCPUs (AMD EPYC).", "r²SCAN relaxation of the glass in the DFT code, 6 runs (125 atoms): 108 to 453 s each on 16 vCPUs (AMD EPYC, Intel Xeon).", "levels of the glass in the DFT code, once with HSE06 and twice with dielectric-dependent PBE0, 6 runs (125 atoms): 178 to 411 s each on 16 vCPUs (AMD EPYC, Intel Xeon).", "melt and quench of the insulator on the channel with PET-MAD, 10 runs (290 atoms): 702 to 3,995 s each on 16 vCPUs (AMD EPYC, Intel Xeon).", "r²SCAN relaxation of the stack in the DFT code, 10 runs (386 atoms): 147 to 350 s each on 16 vCPUs (AMD EPYC, Intel Xeon)."]}